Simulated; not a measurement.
{"material": "amorphous Ga₂₈Se₇₂", "nominal_atomic_percent": {"Ga": 28.0, "Se": 72.0}, "how_its_cells_were_made": "A learned potential (a NEP) cooled 6 melts of about 100 atoms (starting temperature 1200 K) at 0.7 K/ps, under 0.3 GPa, and another, PET-MAD, annealed them. VASP, in r²SCAN+rVV10 without spin, then relaxed each glass's atoms and volume at 0 K. The melts were cooled under a load, which was chosen to bring six trial glasses near their measured densities. So fast a quench leaves more disorder than a real glass has, and the composition may really crystallise or unmix.", "cell": "Number 5 of 6. One cell's values scatter about the glass's.", "atoms_in_the_cell": {"Ga": 28, "Se": 72}, "structure": {"method": "A learned potential's quench, last relaxed in r²SCAN+rVV10 by our DFT code.", "cubic_cell_side_angstrom": 13.928, "positions_angstrom": {"Ga": [[7.35, 9.81, 3.0], [10.5, 4.66, 1.71], [1.28, 13.56, 13.45], [2.41, 8.57, 10.04], [4.91, 11.29, 0.86], [7.57, 4.88, 11.02], [6.95, 11.44, 6.92], [13.45, 9.89, 3.23], [9.79, 11.17, 8.66], [9.08, 0.89, 7.15], [9.69, 7.39, 12.85], [4.59, 4.21, 4.52], [12.74, 8.64, 11.08], [8.59, 8.43, 6.21], [8.15, 12.51, 0.58], [12.05, 13.36, 1.15], [9.92, 2.01, 13.44], [13.0, 7.04, 0.44], [10.07, 7.34, 9.14], [3.94, 5.63, 9.09], [2.25, 6.94, 2.18], [1.42, 9.72, 13.7], [13.56, 13.82, 3.99], [12.87, 12.64, 8.18], [6.86, 3.61, 7.62], [5.8, 1.03, 5.58], [8.43, 3.51, 4.43], [12.35, 9.38, 6.62]], "Se": [[2.26, 8.01, 4.31], [12.68, 1.4, 5.78], [1.22, 3.38, 4.37], [12.12, 12.04, 3.26], [2.43, 11.74, 0.69], [8.03, 12.95, 8.45], [0.57, 0.27, 9.05], [3.83, 7.12, 7.21], [8.77, 9.32, 9.96], [13.21, 1.44, 2.08], [3.86, 3.61, 1.28], [12.89, 3.47, 9.42], [4.47, 5.61, 2.41], [7.52, 11.82, 4.59], [1.82, 1.56, 5.73], [8.4, 12.6, 12.09], [0.44, 5.47, 1.63], [4.08, 10.32, 9.65], [9.8, 0.31, 1.29], [1.87, 10.2, 3.6], [8.02, 7.81, 4.03], [1.67, 7.88, 7.81], [2.59, 11.05, 7.97], [5.35, 1.78, 7.79], [5.06, 9.62, 2.52], [7.57, 2.66, 13.53], [11.57, 11.88, 9.96], [10.68, 3.88, 5.38], [2.67, 13.38, 8.17], [7.32, 7.74, 13.55], [0.9, 4.49, 10.2], [9.43, 6.42, 7.11], [6.7, 4.89, 5.55], [11.57, 3.62, 13.8], [13.84, 11.24, 6.56], [1.97, 13.59, 4.36], [6.39, 5.55, 9.02], [10.61, 7.07, 1.14], [13.16, 9.45, 0.79], [0.81, 10.04, 11.28], [4.36, 1.18, 12.82], [9.11, 2.99, 8.18], [2.58, 0.29, 11.54], [6.5, 5.64, 13.08], [11.18, 13.69, 6.56], [2.85, 4.42, 13.25], [6.3, 11.89, 11.36], [1.32, 1.57, 0.94], [13.0, 12.8, 13.01], [8.26, 4.07, 2.18], [8.16, 1.11, 4.91], [7.37, 2.48, 11.14], [6.87, 9.24, 7.79], [2.56, 4.97, 5.65], [11.91, 4.9, 3.72], [10.52, 9.48, 11.92], [5.3, 12.46, 5.38], [10.41, 1.26, 11.15], [12.4, 8.21, 4.55], [4.67, 1.98, 3.73], [8.97, 10.44, 1.37], [3.35, 6.68, 11.11], [3.01, 8.04, 0.2], [10.14, 10.38, 6.41], [12.4, 7.94, 8.74], [4.43, 3.31, 11.79], [2.56, 3.62, 8.73], [12.69, 1.68, 11.07], [9.86, 5.74, 11.05], [13.2, 6.54, 12.07], [5.61, 10.11, 12.71], [6.02, 13.33, 1.28]]}}, "density": {"method": "The volume that VASP's r²SCAN+rVV10 gave after the learned potential's quench.", "known_error": "It was about 4% under the measured density in 32 chalcogenide glasses and films.", "g_per_cm3": 4.69}, "thermal_conductivity": {"method": "Calculated by the harmonic theory of Allen and Feldman, in r²SCAN+rVV10 without spin, by our plane-wave PAW DFT code. That relaxed the cell's atoms again at its volume, to 0.003 eV/Å, and found its force constants by perturbation theory, at 420 eV and Γ. They were interpolated to 4×4×4 wavevectors. The long-ranged forces of the Born charges are left out in this cell, where the filled and empty levels at that k-point, which may be a defect's, lie within 0.5 eV, and the levels there are smeared by 0.05 eV. A mode's diffusivity sums its couplings to the others by the heat flux, and we gave that sum's delta function a Gaussian's standard deviation of 0.39 meV, which is four spacings of the lower half of the modes. The modes have Bose–Einstein statistics, and the structure is frozen at every temperature. Anharmonicity, the long free paths of sound waves, any electrons' heat and a film's interfaces are left out.", "known_error": "It usually reads low, and it failed its check on changes. For about 35 chalcogenide glasses and films at room temperature, it gave a median of about 0.75 of the measured value, and 0.6 to 1.15 for eight in ten. Most bulk selenides read about 0.7, as did Ge₂Sb₂Te₅, the best-measured film, while one laboratory's films and two Te-rich glasses mostly read high. It followed the changes among bulk Ge–Ga–Se glasses, but among like tellurides it did worse than assuming none. Other temperatures are unchecked, and many such glasses soften or crystallise below 600 K.", "at_300_k_w_per_m_k": 0.186, "along_x_y_and_z_at_300_k_w_per_m_k": [0.194, 0.177, 0.186], "by_temperature_w_per_m_k": {"100 K": 0.167, "150 K": 0.178, "200 K": 0.182, "250 K": 0.184, "300 K": 0.186, "400 K": 0.187, "500 K": 0.188, "600 K": 0.188}}, "run_times": ["r²SCAN+rVV10 relaxation, perturbation theory and Allen–Feldman sums in our DFT code (100 atoms): 3,013 s on 16 vCPUs (AMD EPYC)."]}